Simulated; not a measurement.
{"formula": "YRu2Ge2B", "space_group": "P4/mmm", "property": "orbital make-up of the electronic states", "method": {"name": "r²SCAN, with Löwdin's projections of the states", "program": "our DFT code", "known_error": "In our tests on 61 crystals, our DFT code and VASP agreed within 0.05 eV on a centre and 1 point on a share nine times in ten, but another choice of orbitals often changes a share by 10 to 60% of itself, and typically moves a centre by 0.1 eV, or by 0.3 for an early metal's d and 0.7 for a metal's p."}, "notes": ["Our DFT code projects the states on free atoms' orbitals, made orthogonal by Löwdin's method, and our own script averages over energy, so counts and shares are approximate.", "A shell's centre is the mean energy of the middle 80% of its filled states, over all its element's atoms, and its marks are the means around their 10% and 90% points. Its count includes its share of the bonds, so a formally empty shell has one too.", "Energies are from the Fermi level, and states are counted down to −12 eV, or −17 for Y 4d, Ge 4s, Ge 4p and B 2p. A shell may have gaps between its marks, so its centre is a mean and needn't be a level. Weight in a distant band can pull a mark far out, and the centre too.", "Densities of states are of both spins, and are converged to about 5%, except beside narrow peaks and in dips. Those at the Fermi level are averaged over about 0.1 eV, so beside a steep edge they take in its tail.", "The rest of the states lies in shells that aren't named, such as most elements' outer s, or in no orbital, as between the atoms. Most metals' empty p shells aren't projected on, so their neighbours' counts and shares take in part of that weight.", "The d shell of Y is wide enough to take in part of the neighbours' states, so its weight in the filled states and at the Fermi level can be too high."], "structure": {"cell": {"a": 4.135, "c": 5.447}, "sites": [["Y", "1a", 0, 0, 0], ["Ru", "2e", 0, 0.5, 0.5], ["Ge", "2h", 0.5, 0.5, 0.2213], ["B", "1b", 0, 0, 0.5]], "relaxed_in": "r²SCAN", "starting_structure": "a calculated one from the Alexandria database"}, "values": {"filled_shells": {"Y 4d": {"electrons_per_atom": 2.1, "centre_eV": -3.22, "lower_mark_eV": -8.9, "upper_mark_eV": -0.3}, "Ru 4d": {"electrons_per_atom": 7.4, "centre_eV": -3.42, "lower_mark_eV": -6.6, "upper_mark_eV": -1.1}, "Ge 4s": {"electrons_per_atom": 1.3, "centre_eV": -9.98, "lower_mark_eV": -11.7, "upper_mark_eV": -6.0}, "Ge 4p": {"electrons_per_atom": 2.8, "centre_eV": -4.2, "lower_mark_eV": -7.9, "upper_mark_eV": -1.5}, "B 2p": {"electrons_per_atom": 2.3, "centre_eV": -4.7, "lower_mark_eV": -6.9, "upper_mark_eV": -2.2}}, "states_at_the_fermi_level_per_eV_per_atom": 0.41, "mean_states_per_eV_per_atom_in_ranges_from_the_fermi_level": {"−1.5 to 0 eV": 0.42, "−0.3 to 0 eV": 0.38, "0 to 0.3 eV": 0.42, "0 to 1.5 eV": 0.53}, "shares_at_the_fermi_level_percent": {"Ru 4d": 38, "Y 4d": 25, "Ge 4p": 17, "B 2p": 11, "Ge 4s": 3, "the rest": 5}, "states_at_the_fermi_level_per_eV_per_atom_of_its_element": {"Y 4d": 0.61, "Ru 4d": 0.47, "Ge 4s": 0.042, "Ge 4p": 0.21, "B 2p": 0.28}}, "ground_state": {"method": "r²SCAN", "program": "our DFT code", "energy_above_hull_meV_per_atom": 91, "magnetic_order": "none"}, "notes_on_the_results": {"notes": ["Within 1.5 eV of the Fermi level the density of states, per eV and atom and averaged over about 0.1 eV, is highest (0.82) at +0.90 eV. It stays above half of that from +0.08 to +1.33 eV. Within 1.5 eV of the Fermi level it is lowest (0.24) at −0.85 eV."]}, "run_times": {"this_property": ["Our DFT code, r²SCAN single point with density of states (6 atoms, 567 k-points, 3,072-point k-mesh for the density of states): 44 s on 4 vCPUs (Intel Xeon)."]}}